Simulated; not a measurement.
{"formula": "CaAu2Si2", "space_group": "I4/mmm", "property": "Seebeck coefficient against doping and temperature", "of": {"carriers": "holes"}, "method": {"name": "Boltzmann equation at a constant relaxation time, on HSE06's bands with spin–orbit coupling, as our own script fitted them to its levels and r²SCAN's", "program": "The DFT code and BoltzTraP2 26.3.1", "known_error": "In our tests on five undoped semimetals at 300 K, it had the wrong sign in two, and missed the measured coefficients by 8 to 79 μV/K, while it gave another, Fe₂VAl, a false gap of about 1 eV. In later tests with the DFT code on ScAs and WSi₂, whose bands overlap by over 1 eV, it had the right signs, and missed their small coefficients by up to 7 μV/K. Our only test on a doped crystal whose bands overlap by over 0.1 eV in r²SCAN was Cu₃SbSe₄, which is really a semiconductor, and there it missed measured coefficients by up to 370 μV/K."}, "notes": ["Each mass is that of one parabolic band with as many holes and the same conductivity or Seebeck coefficient. Those are of the holes alone, and count the undoped crystal's own among them. The Seebeck mass is null where no such band was found.", "The values without an axis are for grains of all orientations side by side.", "While one sign of carrier conducts, the coefficient depends on how the relaxation time changes with energy, and not on its length. The second set of values has scattering in proportion to the density of states, which in doped crystals missed measurements by more, nearly always falling short, and sometimes had the wrong sign. Among undoped semimetals it had the measured sign in CoSi, NbP, NbAs, TaAs and ScAs, but on r²SCAN's bands not in Fe₂VAl.", "Doping only moves the Fermi level in the static crystal's bands, which is crude at 10²¹ per cm³. Phonon drag and polarons are left out, and whether the crystal can be so doped or so heated isn't calculated."], "caution": "Some of these results are doubtful; see the notes after them.", "values": {"seebeck_coefficient_microvolt_per_K": null}, "structure": {"cell": {"a": 4.329, "c": 10.056}, "sites": [["Ca", "2a", 0, 0, 0], ["Au", "4d", 0, 0.5, 0.25], ["Si", "4e", 0, 0, 0.3851]], "relaxed_in": "r²SCAN", "starting_structure": "a calculated one from the Materials Project"}, "ground_state": {"method": "r²SCAN", "program": "dft", "energy_above_hull_meV_per_atom": 0, "magnetic_order": "none"}, "notes_on_the_results": {"notes": ["The interpolation misses further points by about 17 meV, which is more than our check allows. So the figures are only a guide, and aren't counted as this crystal's values.", "The bands are r²SCAN's, corrected by a fit to HSE06's own levels at 78 k-points. Near the edges the fit misses a point that is left out of it by about 18 meV, on average.", "The bands have an overlap of 3.85 eV, against an overlap of 3.41 eV in r²SCAN with spin–orbit coupling. A narrow gap or an overlap can change much with the method, and these results with it.", "Within 0.3 eV of their top, the valence bands have maxima at a point near k = (0.16, 0.16, 0.96) (4 valleys). Here k is in the reciprocal axes of the conventional cell. Valleys with a barrier of under 15 meV between them count as one.", "BoltzTraP2 interpolated the bands from 794 k-points that symmetry leaves distinct, and misses further points in and around the overlap by about 17 meV.", "If the real crystal has a gap, even HSE06 may leave it too narrow or closed, since the structure was relaxed without one, which can move the bonds that set it.", "The undoped crystal's own electrons and holes change the coefficient by 10 μV/K or more up to 10²⁰ per cm³ at 300 K, up to 10²¹ at 600 K and up to 10²¹ at 900 K, and the second set's often at heavier doping and lower temperature too. Those values hang on the overlap, and on giving electrons and holes the same relaxation time.", "The undoped values hang on the overlap, and the coefficient above all on the assumption that electrons and holes have the same relaxation time. At 600 and 900 K the two sets disagree even in its sign, so the bands alone don't settle it.", "The highest power factor is sought among the dopings of 10¹⁷ to 10²¹ per cm³ that give the coefficient the carriers' own sign, and leave the Fermi level within 0.5 eV of the overlap. At 600 and 900 K it is still rising at one of those limits. At 300, 600 and 900 K its coefficient is under 100 μV/K in size, so the carriers' own conduction of heat would leave a poor thermoelectric."]}, "run_times": {"this_property": ["r²SCAN+SOC single point with band energies, 9 runs (5 atoms, 512 k-points): from 10 s (bands at 39 k-points) to 20 s (bands at 131 k-points) on 16 vCPUs (AMD EPYC), summing to 2.1 min.", "r²SCAN+SOC single point with band energies, 2 runs (5 atoms, 512 k-points): 16 s (bands at 12 k-points) and 19 s (bands at 4 k-points) on 4 vCPUs (AMD EPYC).", "Gaussian-process model of a hybrid's correction to the bands, 4 runs: 1 to 2 s each on 4 vCPUs (AMD EPYC), summing to 6 s.", "HSE06+SOC single point with band energies, 3 runs (5 atoms, 75 k-points, light settings): from 3.0 min (bands at 20 k-points) to 5.0 min (bands at 26 k-points) on 16 vCPUs (AMD EPYC), summing to 12 min.", "BoltzTraP2, band interpolation and Boltzmann transport (5 atoms, 9 bands, 794 irreducible k-points): 35 s on 4 vCPUs (AMD EPYC).", "BoltzTraP2, band interpolation and search for valleys (5 atoms, 9 bands, 794 irreducible k-points): 26 s on 4 vCPUs (AMD EPYC).", "Together these used 3.8 vCPU-hours."]}}